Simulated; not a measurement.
{"formula": "TiCo2Ga5", "space_group": "I4/mmm", "property": "magnetocrystalline anisotropy and orbital moments", "method": {"name": "r²SCAN with spin–orbit coupling, in the projected form, by second variation, summed by tetrahedra", "program": "dft", "known_error": "On 20 ferromagnetic metals in our tests, given their measured structures and orders, it had the measured easy direction for 16 and the anisotropy constant within a factor of two for 10, but another order can reverse its sign. r²SCAN has no unique form for spins that can tilt. On 60 random magnets with small cells, in the DFT code but with smearing, older PAW data and coarser k-meshes, the spin–orbit part in its multicollinear form, which we trust less, differed from the projected form's by a median of 21%, and had the other sign for 6. In the projected form, second variation came within 10% of self-consistent runs for 56 of the 58 of those that had both."}, "notes": ["The anisotropy is for 0 K, and includes the dipolar energy. We haven't tested the orbital moments against measurements.", "The remaining notes are on the crystal's structure and ground state.", "r²SCAN puts the magnetic metals Cr, Fe and Co too low in energy beside many of their compounds, so one that has been made can seem unstable, most of all where that element is among its competing phases."], "caution": "The crystal's structure or ground state is in some doubt; see the notes after the results.", "values": {"anisotropy_constant_MJ_per_m3": -0.078, "anisotropy_energy_meV_per_magnetic_atom": -0.018, "easy_plane_at_right_angles_to": "c", "direction_is_clear_of_the_k_point_error": true, "spin_magnetisation_T": 0.07, "orbital_moments_μB": {"spins along c": {"Ti": 0.0, "Co": 0.009}, "spins along a": {"Ti": -0.003, "Co": 0.01}}}, "structure": {"cell": {"a": 3.859, "c": 14.589}, "sites": [["Ti", "2a", 0, 0, 0], ["Co", "4e", 0, 0, 0.2397], ["Ga", "2b", 0, 0, 0.5], ["Ga", "8g", 0, 0.5, 0.1447]], "relaxed_in": "r²SCAN", "starting_structure": "a guess, made by putting other elements into a known structure and scaling its cell"}, "ground_state": {"method": "r²SCAN", "program": "dft", "energy_above_hull_meV_per_atom": 46, "magnetic_order": "ferromagnetic", "kind_of_order_is_decided_in_this_method": false}, "notes_on_the_results": {"notes": ["Spin–orbit coupling is added to the collinear state by second variation. In r²SCAN the spin moments within atomic spheres are Ti 0.14, Co 0.31 μB. The magnetic atoms are taken to be those of Ti and Co.", "The spins lie in the plane at right angles to c. Along c they cost 0.0177 meV per magnetic atom more, so K = −0.078 MJ/m³, to within about 0.006 from the k-points and how they are summed.", "In meV per magnetic atom, the energy along a less that along c is made of −0.0148 from spin–orbit coupling in second variation with smearing, −0.0026 from removing the smearing and −0.0003 from the dipolar fields between the atoms (without a sample's shape). Half the change in each element's spin–orbit energy is Ti −0.0022, Co −0.0132, Ga +0.0011. That splits what two elements cause together equally between them, and would add up to the first part if second order were exact.", "Orbital moments are means over a site's atoms, projected on orthogonalised (Löwdin) atomic orbitals, in second variation, and positive where parallel to the atom's spin.", "The anisotropy field 2|K|/M would be 2.91 T, but no field, magnetic hardness or energy product is given as a value where μ₀M is under 0.2 T.", "The dipolar part is summed over the spin density of the run without spin–orbit coupling. It leaves out each atom's field on itself, taking an atom to be all the points that lie nearest to it.", "In its projected form, r²SCAN sees the spin density only along the direction that is being tested, so a tilt of the spins away from that direction has no exchange field.", "The finest k-mesh has 4,096 points. The directions' energies are summed on it by tetrahedra, which have no smearing but converge more slowly with the k-mesh. The density, the spin and orbital moments and the elements' shares have a Gaussian smearing of 0.1 eV. The PAW data and the cutoff, of 561 eV, are the defaults of the DFT code.", "The remaining notes are on the crystal's structure and ground state.", "The magnetic order is undecided, since the lowest states are too close to rank with confidence. DFT often gives a metal weak moments that the real one lacks, so this one's may not be real."]}, "run_times": {"this_property": ["r²SCAN single point (8 atoms, 512 k-points, spin-polarised): 23 s on 4 vCPUs (Intel Xeon).", "NumPy and SciPy, dipolar sum over the spin density: 4 s on 4 vCPUs (Intel Xeon).", "r²SCAN single point with force-theorem magnetic anisotropy, continued from the converged state, 2 runs (8 atoms, 512 k-points, spin-polarised): 45 s and 2.6 min (4,096-point k-mesh for the non-self-consistent bands) on 4 vCPUs (Intel Xeon).", "Together these used 15 vCPU-minutes."]}}